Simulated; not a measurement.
{"formula": "MgBeO2", "space_group": "Pna2_1", "property": "point defect", "of": {"defect": "Be on Mg's site"}, "method": {"name": "r²SCAN supercell at one k-point, searched from several starting structures in PBEsol, corrected for its size, and set against HSE06's band edges", "program": "VASP 6.6.1, with our DFT code for the band edges and the permittivity, and pydefect 0.10.1 for the correction", "known_error": "This sort of defect wasn't checked systematically, but donors' levels deeper than 0.1 eV were 0.4 eV from measured ones on average, and anion vacancies' 0.6 eV, and localised holes were up to 0.8 eV too deep; formation energies were 0.5 eV off for Schottky and Frenkel pairs, nearly all in halides, and a like calculation of neutral oxygen vacancies was 0.8 eV off."}, "notes": ["Charges from +2 to −2 were calculated, in a supercell of 128 atoms whose images lie 11.1 Å apart. There, at one mean-value k-point, away from Γ, VASP relaxed 16 defect structures with PBEsol, and then, with r²SCAN, the best at each charge that the defect held. A relaxation stops, often at its first step in the second functional, once it is predicted to gain under 4 meV more in the first or 8 meV in the second, and that gain is counted. One that runs out of steps may have up to 50 meV left. The size correction (after Kumagai and Oba) uses a static permittivity of 6.5 to 7.8 by axis.", "An electron that might trap itself beside it wasn't sought. Only the nearest neighbours are listed, so longer bonds may be left out. HSE06 often makes so wide a gap too narrow, by a few tenths of an eV or, in the widest, by over 2 eV, so levels may lie further from one edge or both than is given, and one just inside the true gap may be missed. The edges' error also passes into the formation energies of charged states, and of those with a shallow or localised carrier.", "The remaining notes are on the crystal's structure and ground state.", "The gap in r²SCAN is typically 20 to 30% too narrow, by our tests."], "caution": "Some of these results are doubtful; see the notes after them.", "structure": {"cell": {"a": 5.135, "b": 6.017, "c": 4.679}, "sites": [["Mg", "4a", 0.099, 0.1213, 0], ["Be", "4a", 0.0703, 0.6247, 0.0152], ["O", "4a", 0.0468, 0.5982, 0.3634], ["O", "4a", 0.1083, 0.1504, 0.4261]], "relaxed_in": "r²SCAN", "starting_structure": "a calculated one from the Alexandria database"}, "values": {"host_band_gap_eV": 6.55, "stable_charges": [1, 0], "transition_levels": [{"charges": "+1/0", "above_valence_band_eV": 1.08, "below_conduction_band_eV": 5.47, "kind": "hole localised at the defect"}], "formation_energy_with_fermi_level_at_valence_band_top_eV": {"+1": -0.79, "0": 0.29}, "formation_energy_with_fermi_level_in_mid_gap_eV": 0.29, "growth_for_these_energies": {"favours_the_defect": "most", "chemical_potentials_from_elements_at_0_K_eV": {"Be": -0.01, "Mg": 0.0}, "in_equilibrium_with": ["the phases into which the crystal would decompose, in its place", "solid BeO from the Materials Project", "solid MgO from the Materials Project"]}, "unpaired_electrons": {"+1": 1, "0": 0}, "capture_of_a_carrier": {"charge_before": 1, "captures": "electron", "zero_phonon_line_eV": 5.47, "relaxation_energy_eV": 2.04, "mean_phonon_energy_meV": 72, "huang_rhys_factor": 28.3, "classical_barrier_to_nonradiative_capture_eV": 1.44, "emission_peak_if_radiative_eV": 3.43, "emission_width_at_300_K_eV": 0.96}}, "ground_state": {"method": "r²SCAN", "program": "our DFT code", "energy_above_hull_meV_per_atom": 103, "magnetic_order": "none"}, "notes_on_the_results": {"notes": ["Aligned by the mean electrostatic potential, HSE06's valence-band top lies 0.84 eV below r²SCAN's, and its conduction-band bottom 0.15 eV above r²SCAN's, whose gap is 5.56 eV with the supercell's settings. Unless it is said below, a deep level stays put while those edges move, so its depth changes by that edge's shift.", "At the level (+1/0) the hole is localised on a single O (one with 3 Be and 1 Mg neighbours). Its energy is taken from the orbital that it empties, in the distorted cell with that orbital filled, since r²SCAN would spread it out, and moves with the valence-band top from r²SCAN to HSE06.", "At a charge of 0, it has 4 O at 1.67 to 1.79 Å, where Mg had 4 O at 1.93 to 2.00 Å. At a charge of +1 the defect has the localised hole. 77% of its orbital is on one O, with 8% on another O nearby. The first O's 3 bonds to Be, of 1.70 Å, lengthen by between 0.04 and 0.81 Å, and its bond to Mg, of 1.96 Å, lengthens by 0.03 Å. The O moves 0.38 Å relative to those neighbours.", "These energies put the crystal 103 meV per atom above its competing phases of other formulas, so it is taken as level with them, which narrows the chemical potentials' range or fixes them.", "At a charge of +1 the defect can capture an electron from the conduction-band bottom, which frees 5.47 eV. The atoms then move, by 2.6 amu^½ Å in mass-weighted distance, and give 2.04 eV to phonons, so the emission peaks at 3.43 eV. Of that relaxation, 0.39 eV is the correction for the cell's size, mostly for the ions' polarisation beyond it. The motion and its forces are only those within the cell. By the forces that set off that motion, the phonons' mean energy is 72 meV, and so the Huang–Rhys factor is 28. That makes the band 0.90 eV wide at half its height in the cold, and 0.96 eV at 300 K. The two states' parabolas cross 1.4 eV up, which is the classical barrier to capture without light. Any error in HSE06's gap passes into these energies. Stiff modes rule the phonons' mean energy, so the Huang–Rhys factor is a lower bound. In our tests in GaN, this method's emission peaks were 0.15 to 0.9 eV too low.", "By this method a hole also traps itself in the perfect crystal, by 0.82 eV, so no more than the rest of its depth binds it to the defect.", "With the Fermi level at the valence-band top, the formation energy is 0.48 eV at a charge of +2. By these runs that charge is never stable, and in a larger cell the defect may not keep it.", "O₂ is taken as no richer than at 1000 K and 1 bar, and all else is at 0 K. With the Fermi level less than 0.79 eV above the valence-band top its energy is below zero, so it would form until it had pushed the Fermi level back. No growth is in equilibrium with so unstable a crystal. Its own atoms' chemical potentials are on average 0.10 eV higher than those that are used, and one element's may be many times that, which would shift the formation energies, but not the levels."]}, "run_times": {"this_property": ["Our DFT code, r²SCAN single point (16 atoms, 72 k-points): 13 s on 4 vCPUs (Intel Xeon).", "Our DFT code, HSE06 single point with band energies (16 atoms, 36 k-points, bands at 1 k-point): 20 s on 16 vCPUs (Intel Xeon).", "Our DFT code, r²SCAN single point with band energies (16 atoms, 180 k-points, bands at 4 k-points): 17 s on 4 vCPUs (Intel Xeon).", "Our DFT code, r²SCAN DFPT Γ-point phonons, permittivity and Born charges with their ground state (16 atoms, 72 k-points, further k-points of its own for the field's response): 23 s on 16 vCPUs (AMD EPYC).", "pydefect, finite-size charge corrections, 20 runs: 2 to 5 s each on 4 vCPUs, summing to 53 s.", "Its runs, timed or not, include those on the perfect crystal, and any on an element, but not those behind its hull of competing phases."]}}